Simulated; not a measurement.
{"formula": "C14H20O6", "space_group": "P-1", "property": "band gap under pressure", "method": {"name": "r²SCAN+rVV10, from cells of slightly less and more volume with the shape and atoms relaxed, at 0 K", "program": "dft", "known_error": "In our tests of r²SCAN on nine mostly stiff crystals without moments, the gap's dE/d ln V was on average 1.0 eV from the measured one and its dE/dP 7 meV per GPa, though a soft crystal's error per GPa can be many times that."}, "notes": ["Its molecules, chains or layers are only weakly bound to one another, so the modulus, and any slope per GPa, is rough.", "The remaining notes are on the crystal's structure and ground state.", "In a crystal of molecules, the gap in r²SCAN+rVV10 was typically 35 to 45% narrower than by G₀W₀ in our tests."], "structure": {"cell": {"a": 6.396, "b": 8.243, "c": 7.877, "alpha": 103.27, "beta": 107.91, "gamma": 107.79}, "sites": [["C", "2i", 0.0077, 0.2084, 0.3699], ["C", "2i", 0.1111, 0.4048, 0.8942], ["C", "2i", 0.1025, 0.6956, 0.0728], ["C", "2i", 0.2028, 0.6064, 0.9764], ["C", "2i", 0.2115, 0.8924, 0.1503], ["C", "2i", 0.2071, 0.1646, 0.3356], ["C", "2i", 0.4295, 0.2287, 0.5176], ["H", "2i", 0.0348, 0.8468, 0.5255], ["H", "2i", 0.0695, 0.3673, 0.741], ["H", "2i", 0.0645, 0.3562, 0.4252], ["H", "2i", 0.1549, 0.8499, 0.761], ["H", "2i", 0.2607, 0.3663, 0.9511], ["H", "2i", 0.2533, 0.2183, 0.2312], ["H", "2i", 0.3838, 0.1671, 0.6174], ["H", "2i", 0.4403, 0.8236, 1.0001], ["H", "2i", 0.4305, 0.806, 0.5116], ["H", "2i", 0.5006, 0.3768, 0.5863], ["O", "2i", 0.1058, 0.9654, 0.2498], ["O", "2i", 0.3864, 0.9872, 0.1292], ["O", "2i", 0.393, 0.6899, 0.9451]], "relaxed_in": "r²SCAN+rVV10", "starting_structure": "a measured one from the Crystallography Open Database"}, "values": {"gap_slope_with_pressure_meV_per_GPa": -105, "gap_slope_with_log_volume_eV": 1.19, "least_direct_gap_slope_with_log_volume_eV": 1.21, "hydrostatic_bulk_modulus_GPa": 11.3}, "ground_state": {"method": "r²SCAN+rVV10", "program": "dft", "energy_above_hull_meV_per_atom": 150, "band_gap_eV": 3.58, "magnetic_order": "none"}, "notes_on_the_results": {"notes": ["With 2% less and more volume (steps of 0.02 in ln V), and the shape and atoms relaxed, the pressure changes by +0.25 and −0.20 GPa, which is a bulk modulus of 11.3 GPa. Each 1% of volume changes a by 0.20%, b by 0.34% and c by 0.47%, and the angles too.", "The r²SCAN+rVV10 gap changes by −24 meV when squeezed and by +23 meV when stretched, so dE/d ln V is 1.19 eV and dE/dP is −104.6 meV per GPa.", "The least direct gap changes by −25 meV when squeezed and by +23 meV when stretched, so its dE/d ln V is 1.21 eV and its dE/dP is −106.5 meV per GPa.", "The remaining notes are on the crystal's structure and ground state.", "Its volume ends 7% smaller and its cell's c ends 6% shorter than in the measured structure from which it began. The calculation leaves out thermal and zero-point expansion."]}, "run_times": {"this_property": ["r²SCAN+rVV10 relaxation in a fixed cell, 11 runs (40 atoms, 120 k-points): from 16 s (1 step) to 75 s (9 steps) on 16 vCPUs, summing to 8.8 min.", "r²SCAN+rVV10 single point with band energies, 3 runs (40 atoms, 36 k-points): from 9 s (bands at 39 k-points) to 14 s (bands at 76 k-points) on 16 vCPUs (Intel Xeon), summing to 35 s.", "Together these used 2.5 vCPU-hours."]}}